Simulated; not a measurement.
{"formula": "Tl3LaSm2Te6", "space_group": "C2/m", "property": "refractive index and optical absorption", "method": {"name": "r²SCAN+rVV10 by independent particles, moved to HSE06's gap, without excitons, local fields, phonons or spin–orbit coupling", "program": "our DFT code", "known_error": "We have no test with 4f electrons held in the core, and in our tests on 54 other crystals with direct gaps over 1.2 eV, it missed the refractive index measured below the gap by 3% on average."}, "notes": ["The onsets share the error of HSE06's gap. In our tests on six semiconductors with 4f electrons in the core, HSE06's gap was narrower than the measured one, mostly an edge of absorption, by 0.35 eV on average and by up to 0.6.", "Coordinates of k are in the reciprocal axes of the conventional cell.", "The remaining notes are on the crystal's structure and ground state.", "Sm is calculated as trivalent, with its 4f electrons held in the core, so their moment and levels are left out. Its PAW file is pslibrary's, regenerated with an added f projector that was set by agreement with VASP.", "Sm's empty 4f level may really lie below the conduction band, and narrow the gap.", "Without spin–orbit coupling, a narrow gap in r²SCAN+rVV10 of a compound of Sb, Te, Hg or Tl can be too wide as well as too narrow.", "The ground state's values with spin–orbit coupling are our DFT code's without it, plus the changes that VASP finds in r²SCAN, since our DFT code can't add it with our PAW files that hold 4f electrons in the core."], "caution": "Some of these results are doubtful; see the notes after them.", "values": {"refractive_index_at_long_wavelengths": 2.94, "electronic_permittivity": 8.67, "refractive_index_at_589_nm": 3.4, "refractive_index_at_589_nm_by_polarisation": {"along b": 3.39, "at 5° from a": 3.39, "nearly perpendicular to the ab plane": 3.41}, "birefringence_at_long_wavelengths": 0.025, "birefringence_at_589_nm": 0.016, "abbe_number": null, "onset_of_direct_absorption_at_1_per_μm_eV": 2.35, "onset_above_band_gap_eV": 1.29, "onset_of_direct_absorption_at_10_per_μm_eV": 2.91, "direct_absorption_at_589_nm_per_μm": 0.016, "efficiency_of_an_ideal_solar_cell_0.5_μm_thick_by_direct_absorption_percent": 5.6}, "structure": {"cell": {"a": 7.844, "b": 13.584, "c": 8.479, "beta": 107.95}, "sites": [["Tl", "2a", 0, 0, 0], ["Tl", "4g", 0, 0.3354, 0], ["La", "2d", 0, 0.5, 0.5], ["Sm", "4h", 0, 0.167, 0.5], ["Te", "4i", 0.2328, 0, 0.7205], ["Te", "8j", 0.2446, 0.3297, 0.7228]], "relaxed_in": "r²SCAN+rVV10", "starting_structure": "a calculated one from the Alexandria database"}, "ground_state": {"method": "r²SCAN+rVV10", "program": "our DFT code", "energy_above_hull_meV_per_atom": 1, "magnetic_order_without_4f_moments": "none"}, "notes_on_the_results": {"notes": ["Every transition is moved up by 0.36 eV, which makes the least direct gap 1.89 eV, as in HSE06. The band gap in HSE06 is 1.06 eV, and without phonons nothing is absorbed between the two.", "The transition across r²SCAN+rVV10's least direct gap, at the zone-boundary point k = (0, 0, 0.5), is forbidden or nearly so: its Kane energy 2|p|²/m is under 0.01 eV. The first transition at that point whose mean Kane energy is 1 eV or more lies 1.12 eV higher.", "Direct absorption that is under 1 per μm, but can still matter in a thick piece, begins at the least direct gap of 1.89 eV.", "The polarisations' onsets lie close together: their spread, from where one reaches 1 per μm to where all do, is 0.05 eV.", "Up to 9 eV, the mean ε₂, smoothed by 0.1 eV, has peaks of 14 at 3.2 eV and 18 at 4.6 eV.", "Light of 589 nm lies above the direct gap, so the index there is the real part of a complex one, which we haven't tested and which can change fast with the wavelength. The mean index rises by 0.5214 from 656 to 486 nm, for an Abbe number of 4.6, which doesn't count, since the crystal absorbs at or near those wavelengths.", "Sunlight (AM1.5G) offers 45.2 mA/cm² above the band gap of 1.06 eV, of which a film 500 nm thick on a mirror, with no reflection at its front, absorbs 8.5 by direct transitions. With only the radiative loss of a perfect absorber with that gap, a film's efficiency would be 5.6%. With so indirect a gap a real film also absorbs with a phonon's help, as silicon does, and could be far more efficient.", "If p, d or f levels of Tl and Te form a band edge, spin–orbit coupling mixes them, which can brighten a weak or forbidden transition, though not one that parity forbids. The 4f electrons of Sm are held in the core, so every transition from or to them is missing, and the real crystal can absorb light below these onsets. r²SCAN+rVV10 misplaces the f levels of La, so the transitions from or to them are unreliable.", "Spin–orbit coupling, which is left out, narrows the least direct gap by an estimated 0.17 eV, and may move the onsets by as much. The absorption at 589 nm could then be much stronger."]}, "run_times": {"this_property": ["Our DFT code, HSE06 single point with band energies (12 atoms, 36 k-points, bands at 4 k-points): 2.8 min on 32 vCPUs (Intel Xeon).", "Our DFT code, r²SCAN+rVV10 single point with independent-particle optics (12 atoms, 84 k-points, 180 bands, k·p interpolation between the k-points): 1.9 min on 16 vCPUs (Intel Xeon).", "Our DFT code, r²SCAN+rVV10 single point with independent-particle optics (12 atoms, 84 k-points, 1 k-point for the optics, 47 empty bands): 9 s on 16 vCPUs (AMD EPYC).", "Together these used 2.0 vCPU-hours."]}}